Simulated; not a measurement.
{"material": "amorphous SiO₂/largely crystalline HfO₂ with an oxide layer of 75% Lu and 25% V", "family": "dipole layers between amorphous silica and largely crystalline hafnia", "design": {"dopant": "Lu", "codopant": "V", "share": 25}, "added_cations_1e14_per_cm2": {"Lu": 5.44, "V": 1.81}, "method": "Learned potentials made this structure. NEP89 quenched the two films, and PET-MAD relaxed them, and then, with every mass set to 25 u, melted the middle of the stack at 5000 K, held it at 3200 K for 4.5 ps, cooled it to 1400 K in 9 ps and then to 100 K, and relaxed it. r²SCAN at 500 eV (PAW, Γ point, dipole correction) then relaxed it for up to 12 steps, towards 0.12 eV/Å. Atoms tagged 0 stayed where the potentials put them, and those tagged 2 moved as one body. The undoped stacks' and crystalline oxides' values were calculated beforehand in the DFT code, with the same PAW files. A threshold shift is the vacuum step of a blank, which is the same stack with a layer of HfO₂, less this stack's.", "check_against_measurements": "This method missed its check: for six elements, differences between mean shifts were 0.32 V off, where 0.25 was allowed and predicting no change gives 0.44. That supports a large change's direction, and not its size. The other quantities are unchecked. No measured shift was compared for Lu. No measured shift was compared for V.", "limits": "There is no silicon channel, gate metal or fixed charge, and the layer was put at the interface by hand. The potentials have no explicit long-range electrostatics. PET-MAD's energies favour large dipoles more than r²SCAN's do, so it probably exaggerates differences between layers. The slab's free faces can set its gap. The melt's height is fixed by an assumed volume for each oxide, which the added thickness mostly repeats.", "note": "This is one small glass. Its step scatters from glass to glass by 0.6 to 1.2 V, depending on the layer, so only the mean of many is a prediction. A state's shares are as the DFT code divides it among the atoms, and another division would give other shares.", "zero_of_the_shifts": "The blank only adds HfO₂ to HfO₂, which should shift nothing, yet its vacuum step lies 0.26 ± 0.05 V from that of the stack with no layer, for an unknown cause. So the zero of these shifts is unsure by about that much, and those from the blank were mostly more negative than the measured ones. This layer's mean shift is negative from the blank and positive from the stack with no layer, so the calculation doesn't show which way it moves a threshold.", "threshold_shift_of_all_cells_V": {"mean": -0.107, "standard_error": 0.081, "cells": 127, "mean_from_the_stack_with_no_layer": 0.166}, "r2SCAN": {"vacuum_step_hafnia_less_silica_eV": -2.6, "slab_gap_eV": 1.753, "highest_filled_state_shares": {"O": 0.87, "Si": 0.04, "Hf": 0.0, "Lu": 0.09, "V": 0.0}, "lowest_empty_state_shares": {"O": 0.25, "Si": 0.0, "Hf": 0.04, "Lu": 0.0, "V": 0.72}, "threshold_shift_V": 1.172, "largest_force_left_eV_per_angstrom": 0.057, "dopants": {"Lu": {"effective_coordination_number": 5.13, "oxygen_bond_angstrom": 2.196, "share_of_its_oxygens_on_Si": 0.29, "share_of_its_oxygens_on_Hf": 0.67}, "V": {"effective_coordination_number": 3.86, "oxygen_bond_angstrom": 1.717, "share_of_its_oxygens_on_Si": 0.0, "share_of_its_oxygens_on_Hf": 0.75}}, "Si_O_Si_bridges": 45, "oxygens_on_one_Si": 6, "O_O_bonds": 0}, "structure_from_the_learned_potentials": {"cell_angstrom": [10.5, 10.5, 29.0], "elements": "O Si Si Si O O O Si O O O Si Si O Si O Si Si Si O Si O O Si O O O Si Si O O O O O Si O O Si O O Si O O O O Si O O Si O O O O Si O Si O O O Si Si O O Si O O O O O O O O O O O O O O O Hf O O O Hf O O O Hf O O Hf O Hf O O O O Hf O O O Hf O O Hf O O Hf Hf Hf O O O Hf O Hf O O O O O Hf Hf Hf Hf O O O Hf Hf O O Hf O O O Hf Hf Hf O Hf O O O Lu O Lu O Lu O O V O Lu O V O O O O O O O Lu O Lu", "tags": "0011110000011011100100011010011000111010011111001101010011111000110111101221211111121212122121112112222112212112212122121212211112221222112122211111111111111111111111", "positions_angstrom": [[3.377, 3.662, 5.705], [4.443, 4.417, 6.689], [7.275, 6.733, 8.785], [4.512, 2.021, 11.499], [9.253, 6.964, 11.252], [1.194, 6.084, 11.194], [4.053, 10.207, 8.154], [3.452, 9.07, 7.151], [10.32, 10.194, 5.519], [0.429, 7.787, 6.802], [9.6, 4.135, 7.017], [3.948, 8.671, 12.333], [4.776, 10.098, 9.644], [0.727, 4.237, 5.062], [6.42, 7.49, 13.853], [5.248, 1.522, 12.797], [0.275, 7.422, 11.028], [1.226, 7.245, 8.15], [0.24, 4.218, 8.135], [9.303, 1.534, 15.277], [5.361, 7.169, 6.634], [0.87, 9.965, 7.974], [9.397, 2.346, 5.028], [7.958, 9.535, 9.588], [0.278, 0.828, 10.19], [4.699, 8.564, 6.247], [8.758, 2.038, 11.128], [9.644, 3.925, 5.43], [10.428, 0.563, 8.649], [0.691, 8.477, 12.119], [8.882, 10.44, 8.668], [4.219, 6.012, 6.566], [7.773, 5.666, 7.661], [6.551, 6.678, 5.642], [1.993, 3.361, 11.731], [4.837, 3.466, 10.811], [10.046, 3.797, 9.533], [0.819, 9.331, 6.474], [3.439, 3.165, 15.188], [2.749, 7.837, 7.989], [1.814, 3.294, 5.908], [6.368, 9.848, 9.51], [3.065, 9.729, 13.208], [5.362, 8.453, 13.076], [7.172, 6.513, 12.792], [2.737, 5.97, 11.607], [6.019, 4.172, 6.296], [0.948, 5.666, 8.247], [9.561, 0.631, 11.369], [4.498, 1.062, 10.218], [9.992, 1.498, 7.395], [8.2, 8.017, 9.06], [1.41, 1.772, 5.498], [3.807, 4.193, 9.773], [2.364, 9.515, 6.023], [7.235, 5.285, 6.152], [3.262, 7.193, 12.488], [2.335, 3.56, 10.143], [0.58, 7.875, 9.501], [9.566, 3.433, 11.052], [8.005, 6.005, 11.518], [4.112, 3.984, 8.214], [5.928, 7.349, 8.161], [10.37, 1.303, 5.814], [7.051, 5.981, 10.194], [0.421, 3.281, 11.967], [1.483, 3.366, 7.506], [8.548, 9.871, 11.076], [4.144, 9.052, 10.751], [8.592, 4.517, 11.724], [3.685, 5.739, 10.292], [8.346, 4.826, 5.035], [6.986, 2.28, 18.482], [3.44, 5.397, 22.155], [10.439, 0.146, 22.151], [1.148, 6.136, 15.711], [6.939, 7.925, 21.964], [5.139, 7.283, 20.339], [3.333, 2.08, 18.035], [4.642, 2.612, 16.559], [6.388, 7.741, 17.474], [1.672, 1.356, 20.241], [1.49, 6.646, 20.272], [10.44, 3.923, 23.54], [0.255, 1.686, 17.617], [8.688, 2.63, 23.912], [9.0, 1.165, 20.209], [1.689, 1.26, 22.434], [0.216, 6.658, 18.119], [5.189, 7.882, 23.92], [3.44, 3.922, 23.537], [1.485, 1.153, 14.921], [5.191, 1.259, 22.434], [8.59, 6.619, 16.354], [2.663, 5.358, 17.945], [5.713, 6.455, 14.948], [3.438, 2.671, 21.951], [7.636, 0.253, 19.095], [8.614, 8.897, 18.99], [1.693, 5.07, 23.971], [3.439, 0.144, 22.148], [8.689, 6.515, 22.451], [1.689, 2.629, 23.905], [4.829, 1.02, 20.369], [4.402, 9.253, 20.406], [8.69, 10.326, 23.968], [10.44, 5.399, 22.159], [6.968, 7.481, 19.498], [10.438, 9.179, 23.547], [7.828, 2.214, 16.488], [5.001, 3.923, 20.054], [5.19, 2.628, 23.906], [10.432, 2.675, 21.953], [1.404, 7.98, 16.729], [5.19, 5.069, 23.97], [10.3, 7.878, 19.768], [10.43, 7.926, 21.965], [8.687, 7.883, 23.926], [0.388, 3.65, 15.582], [6.938, 2.673, 21.952], [2.375, 9.708, 16.429], [8.689, 1.262, 22.437], [6.975, 3.817, 19.831], [5.192, 6.511, 22.448], [6.941, 3.922, 23.539], [5.026, 4.623, 16.826], [3.57, 9.389, 18.732], [8.221, 4.182, 16.64], [10.05, 5.271, 16.626], [3.44, 9.178, 23.543], [6.942, 5.398, 22.156], [1.691, 10.325, 23.965], [10.445, 2.706, 19.782], [5.188, 10.324, 23.966], [1.687, 7.883, 23.918], [8.691, 5.071, 23.972], [6.68, 5.811, 16.687], [3.58, 2.635, 19.92], [6.94, 9.177, 23.546], [1.797, 3.919, 20.098], [1.69, 6.512, 22.448], [6.94, 0.144, 22.151], [3.437, 7.922, 21.963], [8.904, 3.833, 20.186], [1.939, 0.34, 18.169], [6.214, 9.476, 19.622], [8.463, 8.763, 16.299], [10.482, 8.783, 15.56], [0.872, 9.676, 13.741], [4.62, 0.59, 15.987], [10.189, 0.522, 12.805], [0.333, 1.998, 15.822], [7.34, 8.53, 14.648], [3.303, 5.406, 15.61], [6.916, 5.524, 18.773], [1.478, 5.296, 19.051], [2.9, 2.069, 12.138], [3.354, 7.402, 16.279], [7.81, 0.208, 17.145], [0.82, 9.069, 18.534], [2.702, 4.619, 12.553], [8.7, 6.742, 20.357], [6.326, 2.5, 15.463], [4.481, 9.096, 16.758], [0.165, 4.234, 18.314], [3.668, 1.122, 14.127]]}, "structure_after_r2SCAN": {"cell_angstrom": [10.5, 10.5, 29.0], "elements": "O Si Si Si O O O Si O O O Si Si O Si O Si Si Si O Si O O Si O O O Si Si O O O O O Si O O Si O O Si O O O O Si O O Si O O O O Si O Si O O O Si Si O O Si O O O O O O O O O O O O O O O Hf O O O Hf O O O Hf O O Hf O Hf O O O O Hf O O O Hf O O Hf O O Hf Hf Hf O O O Hf O Hf O O O O O Hf Hf Hf Hf O O O Hf Hf O O Hf O O O Hf Hf Hf O Hf O O O Lu O Lu O Lu O O V O Lu O V O O O O O O O Lu O Lu", "tags": "0011110000011011100100011010011000111010011111001101010011111000110111101221211111121212122121112112222112212112212122121212211112221222112122211111111111111111111111", "positions_angstrom": [[3.377, 3.662, 5.705], [4.443, 4.417, 6.689], [7.295, 6.747, 8.78], [4.695, 2.058, 11.407], [9.426, 7.078, 11.281], [1.366, 6.173, 11.224], [4.053, 10.207, 8.154], [3.452, 9.07, 7.151], [10.32, 10.194, 5.519], [0.429, 7.787, 6.802], [9.6, 4.135, 7.017], [4.196, 8.67, 12.304], [4.826, 10.126, 9.601], [0.727, 4.237, 5.062], [6.725, 7.593, 13.861], [5.574, 1.52, 12.597], [0.448, 7.504, 11.034], [1.226, 7.245, 8.15], [0.24, 4.218, 8.135], [10.033, 1.66, 15.274], [5.361, 7.169, 6.634], [0.87, 9.965, 7.974], [9.397, 2.346, 5.028], [7.976, 9.563, 9.584], [0.284, 0.825, 10.193], [4.699, 8.564, 6.247], [8.85, 2.108, 11.212], [9.644, 3.925, 5.43], [10.428, 0.563, 8.649], [0.942, 8.59, 12.059], [8.9, 10.445, 8.66], [4.219, 6.012, 6.566], [7.773, 5.666, 7.661], [6.551, 6.678, 5.642], [2.174, 3.378, 11.781], [5.01, 3.499, 10.728], [10.125, 3.795, 9.566], [0.819, 9.331, 6.474], [4.117, 3.261, 15.056], [2.749, 7.837, 7.989], [1.814, 3.294, 5.908], [6.412, 9.929, 9.442], [3.372, 9.782, 13.144], [5.6, 8.488, 13.105], [7.446, 6.623, 12.806], [2.903, 6.009, 11.626], [6.019, 4.172, 6.296], [0.948, 5.666, 8.247], [9.585, 0.659, 11.386], [4.487, 1.08, 10.166], [9.992, 1.498, 7.395], [8.205, 8.041, 9.068], [1.41, 1.772, 5.498], [3.905, 4.224, 9.771], [2.364, 9.515, 6.023], [7.235, 5.285, 6.152], [3.516, 7.198, 12.514], [2.462, 3.576, 10.19], [0.615, 7.907, 9.488], [9.726, 3.458, 11.108], [8.214, 6.073, 11.503], [4.112, 3.984, 8.214], [5.928, 7.349, 8.161], [10.37, 1.303, 5.814], [7.203, 6.008, 10.226], [0.595, 3.266, 12.006], [1.483, 3.366, 7.506], [8.54, 9.929, 11.079], [4.33, 9.026, 10.726], [8.821, 4.609, 11.779], [3.819, 5.768, 10.294], [8.346, 4.826, 5.035], [7.88, 2.371, 18.464], [4.34, 5.485, 22.026], [11.339, 0.234, 22.022], [1.873, 6.311, 15.578], [7.839, 8.012, 21.835], [6.02, 7.379, 20.214], [4.206, 2.196, 17.93], [5.38, 2.699, 16.346], [7.215, 7.825, 17.399], [2.582, 1.448, 20.13], [2.342, 6.726, 20.126], [11.34, 4.011, 23.411], [1.125, 1.785, 17.564], [9.588, 2.717, 23.782], [9.896, 1.238, 20.098], [2.589, 1.348, 22.305], [0.994, 6.788, 17.983], [6.089, 7.97, 23.791], [4.34, 4.01, 23.408], [2.046, 1.275, 14.725], [6.091, 1.347, 22.305], [9.298, 6.703, 16.099], [3.458, 5.405, 17.798], [6.152, 6.52, 14.989], [4.338, 2.758, 21.822], [8.501, 0.342, 18.998], [9.482, 8.984, 18.81], [2.593, 5.157, 23.842], [4.339, 0.232, 22.019], [9.59, 6.603, 22.322], [2.589, 2.717, 23.776], [5.727, 1.127, 20.244], [5.275, 9.351, 20.241], [9.59, 10.414, 23.839], [11.34, 5.487, 22.03], [7.849, 7.584, 19.402], [11.339, 9.267, 23.418], [8.554, 2.34, 16.434], [5.906, 4.043, 20.021], [6.09, 2.716, 23.777], [11.332, 2.762, 21.824], [2.116, 8.169, 16.591], [6.09, 5.156, 23.841], [11.173, 7.976, 19.633], [11.331, 8.014, 21.836], [9.587, 7.971, 23.797], [1.113, 3.788, 15.502], [7.838, 2.76, 21.823], [3.136, 9.864, 16.24], [9.589, 1.35, 22.308], [7.877, 3.918, 19.772], [6.092, 6.599, 22.319], [7.841, 4.009, 23.41], [5.808, 4.667, 16.772], [4.539, 9.539, 18.53], [8.974, 4.295, 16.614], [10.81, 5.435, 16.488], [4.34, 9.265, 23.414], [7.842, 5.485, 22.027], [2.591, 10.412, 23.836], [11.326, 2.778, 19.643], [6.088, 10.412, 23.837], [2.587, 7.971, 23.789], [9.591, 5.158, 23.843], [7.441, 5.854, 16.643], [4.491, 2.765, 19.797], [7.84, 9.265, 23.417], [2.666, 4.01, 19.966], [2.59, 6.6, 22.319], [7.84, 0.232, 22.022], [4.337, 8.01, 21.834], [9.802, 3.914, 20.109], [2.859, 0.449, 18.043], [7.118, 9.568, 19.585], [9.031, 8.841, 16.168], [11.078, 8.949, 15.504], [1.196, 9.861, 13.62], [5.342, 0.698, 15.821], [10.232, 0.513, 12.816], [1.061, 2.14, 15.774], [7.537, 8.683, 14.733], [4.091, 5.563, 15.543], [7.776, 5.626, 18.68], [2.292, 5.365, 18.916], [3.153, 2.131, 12.189], [4.037, 7.524, 16.326], [8.494, 0.301, 17.046], [1.74, 9.185, 18.468], [2.861, 4.662, 12.562], [9.581, 6.843, 20.241], [7.111, 2.624, 15.336], [5.333, 9.151, 16.492], [0.973, 4.358, 18.2], [4.157, 1.104, 14.071]]}, "run_times": ["melt and quench of 2 cells with the learned potential PET-MAD, 64 runs (166 atoms): 2,154 to 5,784 s each on 4 vCPUs (AMD EPYC, Intel Xeon).", "r²SCAN relaxation, 128 runs (166 atoms): 105 to 1,331 s each on 16 vCPUs (AMD EPYC, Intel Xeon).", "HSE06 single point, 4 runs (166 atoms): 448 to 877 s each on 16 vCPUs (AMD EPYC, Intel Xeon)."]}